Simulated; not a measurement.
{"formula": "CaCd3(CO3)4", "space_group": "R32", "property": "refractive index and optical absorption", "method": {"name": "r²SCAN by independent particles, moved to HSE06's gap, without excitons, local fields, phonons or spin–orbit coupling", "program": "dft", "known_error": "In our tests on 54 crystals with direct gaps over 1.2 eV, it missed the refractive index measured below the gap by 3% on average, while Abbe numbers were about a quarter too high, and absorption near the edge was often only half the measured."}, "notes": ["Local fields, which are strong in a molecule or a molecular ion, would lower the index most along its bonds, and can halve the birefringence, though they hardly changed a carbonate's.", "The remaining notes are on the crystal's structure and ground state.", "The gap in r²SCAN is typically 20 to 30% too narrow, by our tests."], "values": {"refractive_index_at_long_wavelengths": 1.69, "electronic_permittivity": 2.87, "refractive_index_at_589_nm": 1.71, "refractive_index_at_589_nm_by_polarisation": {"across c": 1.77, "along c": 1.59}, "birefringence_at_long_wavelengths": 0.177, "birefringence_at_589_nm": 0.187, "abbe_number": 55, "onset_of_direct_absorption_at_1_per_μm_eV": 6.05, "onset_above_band_gap_eV": 0.99, "onset_of_direct_absorption_at_10_per_μm_eV": 6.93, "direct_absorption_at_589_nm_per_μm": 0, "efficiency_of_an_ideal_solar_cell_0.5_μm_thick_by_direct_absorption_percent": 0.0}, "structure": {"cell": {"a": 9.971, "c": 8.374}, "sites": [["Ca", "3a", 0, 0, 0], ["Cd", "9d", 0.5226, 0, 0], ["C", "3b", 0, 0, 0.5], ["C", "9e", 0.4725, 0, 0.5], ["O", "9e", 0.601, 0, 0.5], ["O", "9e", 0.8714, 0, 0.5], ["O", "18f", 0.0114, 0.2029, 0.8303]], "relaxed_in": "r²SCAN", "starting_structure": "a calculated one from the Alexandria database"}, "ground_state": {"method": "r²SCAN", "program": "dft", "energy_above_hull_meV_per_atom": 26, "magnetic_order": "none"}, "notes_on_the_results": {"notes": ["Every transition is moved up by 1.32 eV, which makes the least direct gap 5.71 eV, as in HSE06. The band gap in HSE06 is 5.06 eV, and without phonons nothing is absorbed between the two.", "The transition across r²SCAN's least direct gap, at Γ, is forbidden or nearly so: its Kane energy 2|p|²/m is under 0.01 eV. The first transition at that point whose mean Kane energy is 1 eV or more lies 1.29 eV higher.", "Direct absorption that is under 1 per μm, but can still matter in a thick piece, begins at the least direct gap of 5.71 eV.", "Some polarisation reaches 1 per μm at 5.91 eV, and at 6.43 eV all of them do, a spread of 0.52 eV. By axis, it is first reached at 5.91 eV across c and 6.43 eV along c. In between, the strongest absorption falls back to 1.6 per μm, at 6.40 eV.", "Up to 13 eV, the mean ε₂, smoothed by 0.1 eV, has peaks of 2.5 at 7.8 eV, 3.4 at 9.2 eV and 2.0 at 11.8 eV.", "The onsets share the error of HSE06's gap. In our tests on crystals other than halides to which it gave 4 to 6 eV, HSE06 missed 14 measured band gaps by 0.4 eV on average, nearly always too narrow, and 28 edges of absorption by as much, either way."]}, "run_times": {"this_property": ["HSE06 single point with band energies (20 atoms, 3×3×3 k-mesh, bands at 3 k-points): 31 s on 16 vCPUs (Intel Xeon).", "r²SCAN single point with independent-particle optics (20 atoms, 100 k-points, 139 bands, k·p interpolation between the k-points): 1.7 min on 4 vCPUs (Intel Xeon).", "r²SCAN single point with independent-particle optics (20 atoms, 100 k-points, 1 k-point for the optics, 38 empty bands): 44 s on 4 vCPUs (Intel Xeon).", "Together these used 18 vCPU-minutes."]}}